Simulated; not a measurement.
{"formula": "Cs4SnO4", "space_group": "P2_1/c", "property": "core-level binding energy in X-ray photoemission", "of": {"line": "Sn 3d5/2"}, "method": {"name": "HSE06 without the valence electrons' spin–orbit coupling, with a core electron taken out of one atom in a supercell of 72 atoms, and the valence electrons relaxed (ΔSCF)", "program": "dft", "known_error": "In our tests without moments, this calculation in HSE06 put 15 measured lines of elements past Ti too low by 0.4 to 2.8 eV, so only differences between one element's crystals should be set against measurements."}, "notes": ["The hole leaves the supercell charged. The DFT code adds 0.53 eV for its periodic images, with the electrons' permittivity of 3.2 that it gives in r²SCAN.", "Counted from the valence band's top, an energy tells as much of that top as of the atom's charge, and a spectrum that is counted from the Fermi level would lie higher.", "The energies are the calculation's own, with no measured line to set their scale. In the supercell, the DFT code's search for a lower state of the electrons was off. Satellites, vibrations and surfaces are left out.", "The remaining notes are on the crystal's structure and ground state.", "The gap in r²SCAN+rVV10 is typically 20 to 30% too narrow, by our tests."], "values": {"binding_energy_from_the_valence_band_top_eV": 480.69, "counted_from": "the valence band's top"}, "structure": {"cell": {"a": 11.756, "b": 7.211, "c": 11.526, "beta": 111.82}, "sites": [["Cs", "4e", 0.068, 0.078, 0.2108], ["Cs", "4e", 0.1549, 0.6171, 0.0744], ["Cs", "4e", 0.3753, 0.6722, 0.8933], ["Cs", "4e", 0.4184, 0.1767, 0.7869], ["Sn", "4e", 0.2387, 0.1208, 0.9885], ["O", "4e", 0.0812, 0.2251, 0.9802], ["O", "4e", 0.2068, 0.5171, 0.3315], ["O", "4e", 0.3166, 0.5368, 0.6379], ["O", "4e", 0.3508, 0.1692, 0.5005]], "relaxed_in": "r²SCAN+rVV10", "starting_structure": "a measured one from the Crystallography Open Database"}, "ground_state": {"method": "r²SCAN+rVV10", "program": "dft", "energy_above_hull_meV_per_atom": 0, "magnetic_order": "none"}, "notes_on_the_results": {"notes": ["The same calculation in plain r²SCAN gives 483.83 eV. Part of that difference is the core's own, and alike in all of the element's crystals.", "The remaining notes are on the crystal's structure and ground state.", "An estimate puts this formula's other structure higher. It rests on a stored DFT result in the DFT code's r²SCAN, shifted by a fit to the scale of the DFT code's r²SCAN+rVV10. Only the shift depends on a structure that a learned potential relaxed."]}, "run_times": {"this_property": ["HSE06 single point (36 atoms, 8 k-points): 57 s on 16 vCPUs (AMD EPYC).", "r²SCAN DFPT permittivity and Born charges with their ground state (36 atoms, 12 k-points, further k-points of its own for the field's response): 70 s on 16 vCPUs (AMD EPYC).", "pydefect, image-charge correction: 2 s on 4 vCPUs (AMD EPYC).", "HSE06 ΔSCF core-level binding energy from a ground state and a spin-polarised core-hole run (72 atoms, 4 k-points): 63 min on 32 vCPUs (Intel Xeon).", "r²SCAN+rVV10 single point (36 atoms, 8 k-points): 34 s on 4 vCPUs (Intel Xeon).", "r²SCAN single point (36 atoms, 8 k-points): 21 s on 4 vCPUs (AMD EPYC).", "r²SCAN ΔSCF core-level binding energy from a ground state and a spin-polarised core-hole run (72 atoms, 4 k-points): 82 s on 16 vCPUs (AMD EPYC).", "Together these used 35 vCPU-hours."]}}